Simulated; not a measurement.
{"formula": "BaBi2S4", "space_group": "P-6", "property": "Bader charges", "method": {"name": "r²SCAN+rVV10, with Bader's analysis of the density", "program": "our DFT code", "known_error": "In our tests on over 100 crystals, our DFT code's and VASP's mean charges of an element differed by 0.01 e in the median, and by about 0.3 e at most, in perchlorates, where our DFT code's match a calculation with all the electrons."}, "notes": ["Sites are numbered by element in the order of the structure's list, and are given only where an element's atoms differ by 0.05 e or more.", "A Bader charge is not an oxidation state: in a salt it's usually smaller, and in an alloy it also counts how the atoms share the space.", "Our own script averages the atoms' charges, and gives any maximum of the density on a bond between two like atoms of a non-metal or metalloid to those atoms.", "The values leave out spin–orbit coupling.", "The remaining notes are on the crystal's structure and ground state.", "Without spin–orbit coupling, the gap in r²SCAN+rVV10 of a compound of Pb, Bi or Po can be far wider than the real one, as it is in PbTe and Bi₂Te₃.", "With spin–orbit coupling a gap in r²SCAN+rVV10 is usually too narrow, so it needn't be nearer the real one than the gap without."], "caution": "The crystal's structure or ground state is in some doubt; see the notes after the results.", "structure": {"cell": {"a": 21.757, "c": 4.137}, "sites": [["Ba", "1a", 0, 0, 0], ["Ba", "1c", "1/3", "2/3", 0], ["Ba", "1f", "2/3", "1/3", 0.5], ["Ba", "3j", 0.0965, 0.2524, 0], ["Ba", "3k", 0.5121, 0.4272, 0.5], ["Bi", "3j", 0.1341, 0.4757, 0], ["Bi", "3j", 0.3017, 0.2924, 0], ["Bi", "3j", 0.4494, 0.2264, 0], ["Bi", "3k", 0.1371, 0.6716, 0.5], ["Bi", "3k", 0.2174, 0.1053, 0.5], ["Bi", "3k", 0.3672, 0.0411, 0.5], ["S", "3j", 0.0308, 0.5999, 0], ["S", "3j", 0.1694, 0.1514, 0], ["S", "3j", 0.2291, 0.7336, 0], ["S", "3j", 0.2904, 0.0649, 0], ["S", "3j", 0.4397, 0.0178, 0], ["S", "3j", 0.56, 0.3491, 0], ["S", "3k", 0.0178, 0.1246, 0.5], ["S", "3k", 0.0883, 0.7702, 0.5], ["S", "3k", 0.0988, 0.3715, 0.5], ["S", "3k", 0.1912, 0.578, 0.5], ["S", "3k", 0.3754, 0.2653, 0.5], ["S", "3k", 0.4985, 0.1824, 0.5]], "relaxed_in": "r²SCAN+rVV10", "starting_structure": "a calculated one from the Materials Project"}, "values": {"mean_charges_e": {"Ba": 1.5, "Bi": 1.35, "S": -1.05}, "charges_of_unlike_sites_e": {"Bi1": 1.4, "Bi2": 1.35, "Bi3": 1.31, "Bi4": 1.41, "Bi5": 1.31, "Bi6": 1.35, "S1": -1.07, "S2": -0.99, "S3": -0.98, "S4": -1.08, "S5": -1.05, "S6": -1.13, "S7": -1.14, "S8": -1.04, "S9": -1.04, "S10": -1.04, "S11": -1.08, "S12": -0.99}, "mean_basin_volumes_Å3": {"Ba": 26.1, "Bi": 22.5, "S": 29.3}}, "ground_state": {"method": "r²SCAN+rVV10", "program": "our DFT code", "energy_above_hull_meV_per_atom": 0, "magnetic_order": "none"}, "notes_on_the_results": {"notes": ["The remaining notes are on the crystal's structure and ground state.", "The ground state's band edges weren't searched for again with spin–orbit coupling, so its gap with that may be too wide."]}, "run_times": {"this_property": ["Our DFT code, r²SCAN+rVV10 single point with Bader charges (63 atoms, 36 k-points): 2.7 min on 16 vCPUs (Intel Xeon)."]}}